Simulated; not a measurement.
{"formula": "LiLaIn2Cl6", "space_group": "C2/m", "property": "Bader charges", "method": {"name": "r²SCAN+rVV10, with Bader's analysis of the density", "program": "our DFT code", "known_error": "In our tests on over 100 crystals, our DFT code's and VASP's mean charges of an element differed by 0.01 e in the median, and by about 0.3 e at most, in perchlorates, where our DFT code's match a calculation with all the electrons."}, "notes": ["A Bader charge is not an oxidation state: in a salt it's usually smaller, and in an alloy it also counts how the atoms share the space.", "Our own script averages the atoms' charges, and gives any maximum of the density on a bond between two like atoms of a non-metal or metalloid to those atoms.", "The remaining notes are on the crystal's structure and ground state.", "The gap of a halide in r²SCAN+rVV10 is typically 25 to 35% too narrow, by our tests."], "values": {"mean_charges_e": {"Li": 0.92, "La": 2.1, "In": 0.81, "Cl": -0.77}, "mean_basin_volumes_Å3": {"Li": 3.7, "La": 20.4, "In": 31.7, "Cl": 31.7}}, "structure": {"cell": {"a": 12.44, "b": 7.218, "c": 7.567, "beta": 125.14}, "sites": [["Li", "2a", 0, 0, 0], ["La", "2d", 0, 0.5, 0.5], ["In", "4i", 0.2644, 0, 0.7894], ["Cl", "4i", 0.2359, 0, 0.3267], ["Cl", "8j", 0.0555, 0.244, 0.8178]], "relaxed_in": "r²SCAN+rVV10", "starting_structure": "a calculated one from the Alexandria database"}, "ground_state": {"method": "r²SCAN+rVV10", "program": "our DFT code", "energy_above_hull_meV_per_atom": 77, "magnetic_order": "none"}, "run_times": {"this_property": ["Our DFT code, r²SCAN+rVV10 single point with Bader charges (10 atoms, 144 k-points): 9 s on 16 vCPUs (Intel Xeon)."]}}